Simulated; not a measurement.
{"formula": "Ir2MoGa", "space_group": "P4/mmm", "property": "relaxed structure and formation energy", "method": {"name": "r²SCAN", "program": "our DFT code", "known_error": "On alloys and other crystals with few anions or none in our tests, it missed measured formation enthalpies by 0.05 eV per atom and volumes by 1.5% on average. Its competing phases and elements may have used any of our builds. Put on one zero, their energies agreed within 0.13 meV per atom in nine of ten, but about one magnetic run in fifty ended in another state."}, "notes": ["A learned potential took the relaxation's first steps, and DFT finished it. No distortion of lower symmetry was looked for, except any that an order of spins or orbitals brings, so the crystal may be unstable against one.", "The values with spin–orbit coupling rest on a further run, with no atom moved. All the others leave it out. In our tests on six compounds, our DFT code and VASP differed by 0.01 eV per atom on average in the coupling's effect on the formation energy.", "The hull is built from a list of measured and predicted phases of these elements, in the same method. Most of those were relaxed by a learned potential and then loosely by DFT, which in a few left the potential's cell as it was.", "In our tests the cohesive energies of 22 transition metals missed by 0.4 eV per atom on average, and a compound carries its elements' errors in proportion.", "The states at the Fermi level are averaged over about 0.1 eV.", "The formation energy is relative to fcc Ir, bcc Mo and α-Ga.", "Our list of phases has no other structure of this formula, so none was compared."], "structure": {"cell": {"a": 2.832, "c": 7.121}, "sites": [["Ir", "2g", 0, 0, 0.2616], ["Mo", "1c", 0.5, 0.5, 0], ["Ga", "1d", 0.5, 0.5, 0.5]], "relaxed_in": "r²SCAN", "before_relaxation": {"source": "a calculated one from the Alexandria database", "space_group": "P4/mmm", "cell": {"a": 2.841, "c": 7.275}, "sites": [["Ir", "2g", 0, 0, 0.2581], ["Mo", "1c", 0.5, 0.5, 0], ["Ga", "1d", 0.5, 0.5, 0.5]]}}, "values": {"formation_energy_eV_per_atom": -0.412, "energy_above_hull_meV_per_atom": 5, "cohesive_energy_eV_per_atom": 6.09, "band_gap_eV": 0.0, "states_at_fermi_level_per_eV_per_atom": 0.35, "unenhanced_sommerfeld_coefficient_mJ_per_K2_per_mol_of_atoms": 0.82, "density_g_per_cm3": 15.99, "volume_Å3_per_atom": 14.28, "magnetic_order": "none", "formation_energy_with_spin_orbit_eV_per_atom": -0.393, "band_gap_with_spin_orbit_eV": 0.0, "states_at_fermi_level_with_spin_orbit_per_eV_per_atom": 0.33, "dimensions_of_bonding": 3, "is_polar": false, "nearest_neighbours_Å": {"Ir–Ga": 2.63, "Ir–Mo": 2.73}, "neighbours": {"Ir": "4 Ga at 2.63 Å, 4 Mo at 2.73 Å and 4 Ir at 2.83 Å [cuboctahedron]", "Mo": "8 Ir at 2.73 Å and 4 Mo at 2.83 Å [cuboctahedron]", "Ga": "8 Ir at 2.63 Å and 4 Ga at 2.83 Å [cuboctahedron]"}, "shortest_distances_of_other_pairs_Å": {"Mo–Ga": 3.56}, "lowest_mixture_of_other_formulas": [{"formula": "Ir3Ga5", "space_group": "P-4n2", "share_of_atoms": 0.4, "formation_energy_eV_per_atom": -0.517, "structure_is_from": "the Materials Project"}, {"formula": "MoIr2", "space_group": "Pnma", "share_of_atoms": 0.3, "formation_energy_eV_per_atom": -0.361, "structure_is_from": "Alexandria"}, {"formula": "MoIr", "space_group": "Pmma", "share_of_atoms": 0.3, "formation_energy_eV_per_atom": -0.34, "structure_is_from": "the Materials Project"}], "energy_above_that_mixture_meV_per_atom": 5}, "notes_on_the_results": {"notes": ["No lower state came from starting with parallel or opposed spins."]}, "run_times": {"relaxation_and_ground_state": ["The learned potential PET-MAD, first guess at the structure, which DFT may not use (4 atoms): 14 s on 4 vCPUs (AMD EPYC).", "Our DFT code, r²SCAN single point, 9 runs: from 7 s (4 atoms, 144 k-points, spin-polarised) to 19 s (8 atoms, 288 k-points, spin-polarised, light settings) on 4 vCPUs (AMD EPYC), summing to 91 s.", "Our DFT code, r²SCAN relaxation (4 atoms, 845 k-points, 6 steps): 13 s on 4 vCPUs (AMD EPYC).", "Our DFT code, r²SCAN relaxation (4 atoms, 3,888 k-points, 6 steps): 10 s on 16 vCPUs (AMD EPYC).", "Our DFT code, r²SCAN single point with band energies (4 atoms, 768 k-points, bands at 333 k-points): 11 s on 4 vCPUs (AMD EPYC).", "Our DFT code, r²SCAN single point with density of states (4 atoms, 2,744 k-points): 16 s on 4 vCPUs (AMD EPYC).", "Our DFT code, r²SCAN+SOC single point with density of states (4 atoms, 2,744 k-points): 14 s on 16 vCPUs (AMD EPYC).", "Together these used 16 vCPU-minutes."]}}